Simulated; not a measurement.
{"formula": "Ti2Ni2Zn", "space_group": "Immm", "property": "Bader charges", "method": {"name": "r²SCAN, with Bader's analysis of the density", "program": "our DFT code", "known_error": "In our tests on over 100 crystals, our DFT code's and VASP's mean charges of an element differed by 0.01 e in the median, and by about 0.3 e at most, in perchlorates, where our DFT code's match a calculation with all the electrons."}, "notes": ["A Bader charge is not an oxidation state: in a salt it's usually smaller, and in an alloy it also counts how the atoms share the space.", "Our own script averages the atoms' charges, and gives any maximum of the density on a bond between two like atoms of a non-metal or metalloid to those atoms.", "Electrons between the atoms, as in an electride, count as an atom's unless the density has a maximum there."], "values": {"mean_charges_e": {"Ti": 1.32, "Ni": -1.18, "Zn": -0.28}, "mean_basin_volumes_Å3": {"Ti": 10.8, "Ni": 16.2, "Zn": 14.4}}, "structure": {"cell": {"a": 4.003, "b": 4.944, "c": 6.91}, "sites": [["Ti", "4i", 0, 0, 0.2986], ["Ni", "4g", 0, 0.2692, 0], ["Zn", "2b", 0, 0.5, 0.5]], "relaxed_in": "r²SCAN", "starting_structure": "a calculated one from the Alexandria database"}, "ground_state": {"method": "r²SCAN", "program": "our DFT code", "energy_above_hull_meV_per_atom": 64, "magnetic_order": "none"}, "notes_on_the_results": {"notes": ["The remaining notes are on the crystal's structure and ground state.", "Another structure of this formula, one from Alexandria in space group P4/mbm, lies 59 meV per atom below the crystal."]}, "run_times": {"this_property": ["Our DFT code, r²SCAN single point with Bader charges (5 atoms, 1,280 k-points): 44 s on 4 vCPUs (Intel Xeon)."]}}